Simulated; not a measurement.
{"formula": "Sr5Ti2N6", "space_group": "C2/c", "property": "point defect", "of": {"defect": "Tm on Sr's site", "site": ["Sr", "8f", 0.1559, 0.3812, 0.7213]}, "method": {"name": "HSE06 supercell at one k-point, with the atoms held where r²SCAN left them after a search in PBEsol, and corrected for its size, with the 4f electrons of Tm held in the core, as many as Tm³⁺ has", "program": "VASP 6.6.1, with our DFT code for the band gap and the permittivities, and pydefect 0.10.1 for the correction", "known_error": "This sort of defect wasn't checked systematically, but donors' levels deeper than 0.1 eV were 0.3 eV from measured ones on average, and anion vacancies' 0.5 eV; any level at which the 4f shell of Tm gains or loses an electron is missing, and so is any charge that needs one."}, "notes": ["Charges from +1 to −1 were calculated, in a supercell of 78 atoms whose images lie 10.6 Å apart. There, at one mean-value k-point, away from Γ, VASP relaxed twelve defect structures with PBEsol, and then, with r²SCAN, the best at each charge that the defect held. A relaxation stops, often at its first step in the second functional, once it is predicted to gain under 4 meV more in the first or 8 meV in the second, and that gain is counted. One that runs out of steps may have up to 50 meV left. The size correction (after Kumagai and Oba) uses a static permittivity of 15.0 to 19.2 by axis. Of three sites it is on the one that is lowest at a charge of +1, by 0.59 and 0.87 eV in PBEsol. Its other charges were started only there, and on another site its levels may differ.", "Only the nearest neighbours are listed, so longer bonds may be left out.", "The remaining notes are on the crystal's structure and ground state.", "The gap in r²SCAN is typically 20 to 30% too narrow, by our tests."], "caution": "Some of these results are doubtful; see the notes after them.", "structure": {"cell": {"a": 10.581, "b": 6.826, "c": 13.593, "beta": 101.83}, "sites": [["Sr", "4e", 0, 0.1426, 0.25], ["Sr", "8f", 0.0402, 0.2371, 0.0012], ["Sr", "8f", 0.1559, 0.3812, 0.7213], ["Ti", "8f", 0.224, 0.3905, 0.4285], ["N", "8f", 0.0555, 0.4847, 0.3761], ["N", "8f", 0.1479, 0.0261, 0.6444], ["N", "8f", 0.2121, 0.1044, 0.4266]], "relaxed_in": "r²SCAN", "starting_structure": "a calculated one from the Materials Project"}, "values": {"host_band_gap_eV": 2.59, "stable_charges": [1, 0], "further_charges_may_be_stable": true, "transition_levels": [{"charges": "+1/0", "above_valence_band_eV": null, "below_conduction_band_eV": null}]}, "ground_state": {"method": "r²SCAN", "program": "our DFT code", "energy_above_hull_meV_per_atom": 35, "magnetic_order": "none"}, "notes_on_the_results": {"notes": ["VASP then ran HSE06 on three of the defect's structures and on the perfect cell, with the atoms held. Those are the states that were stable in r²SCAN or might become so, and the hybrid hasn't tested any other charge. The valence-band top is the perfect cell's highest level, moved by r²SCAN's step from its k-point to the true top, and the gap of 2.6 eV is HSE06's by our DFT code.", "As the Fermi level rises through the gap, the defect's charge goes from +1 to 0. (+1/0) isn't settled: at a charge of 0, the study in r²SCAN, with self-interaction taken out, traps its electron, and the hybrid binds it less than that study does, and by under 0.6 eV if at all, on a structure from that study. It isn't known whether the defect can turn negative.", "Counting from the valence-band top, the study from r²SCAN's energies, in the same gap, has (+1/0) at 2.22 eV. That study's energy at a charge of 0 isn't plain r²SCAN's, whose self-interaction tends to spread a carrier. The trapped electron's energy is taken from its orbital, as calculated in the same structure without that carrier.", "At a charge of +1, it has 5 N at 2.27 to 2.51 Å, where Sr had 5 N at 2.53 to 2.70 Å.", "With self-interaction taken out, the study in r²SCAN traps an electron 0.37 eV from the conduction-band bottom, at a charge of 0. Methods can differ by half an eV or more on such a carrier, even on one structure.", "The 4f electrons of Tm are held in the core, so any band edge, level or trapping that they would bring is left out. At a charge of −1 the extra electrons spread widely from each of the search's usual starting structures that settled in PBEsol, whose conduction band lies too low. So four distorted starting structures were relaxed again at a k-point where that band lies 0.16 eV higher. None gave a settled structure with those electrons localised in the gap. A DX centre isn't ruled out.", "These further numbers aren't settled. A state at a charge of 0 isn't counted, since a carrier is bound less than in r²SCAN with its self-interaction taken out. If it is counted, then by HSE06's own states, at +1 and 0, (+1/0) lies 0.01 eV below the conduction-band bottom. At a charge of 0 another structure lies 0.08 eV lower, but there a carrier has a wide orbital, which in so small a cell gains too much by exchange with itself.", "No starting structure put a second electron into the first one's distortion, so a state with two may lie lower than any here, which would deepen its level or add one.", "HSE06 often makes so wide a gap too narrow, by a few tenths of an eV or, in the widest, by over 2 eV, so levels may lie further from one edge or both than is given, and one just inside the true gap may be missed.", "The remaining notes are on the crystal's structure and ground state.", "The crystal lies 35 meV per atom above another structure of this formula, one built by analogy with a form of Ba₅Ti₂N₆, in space group P-1."]}, "run_times": {"this_property": ["Our DFT code, r²SCAN single point (26 atoms, 24 k-points): 22 s on 4 vCPUs (Intel Xeon).", "Our DFT code, HSE06 single point with band energies (26 atoms, 30 k-points, bands at 1 k-point): 3.3 min on 32 vCPUs (Intel Xeon).", "Our DFT code, r²SCAN single point with band energies (26 atoms, 42 k-points, bands at 4 k-points): 16 s on 16 vCPUs (Intel Xeon).", "Our DFT code, r²SCAN DFPT Γ-point phonons, permittivity and Born charges with their ground state (26 atoms, 32 k-points, further k-points of its own for the field's response): 3.8 min on 16 vCPUs (Intel Xeon).", "pydefect, finite-size charge corrections, 20 runs: 1 to 3 s each on 4 vCPUs, summing to 45 s.", "Its runs, timed or not, include those on the perfect crystal, and the semilocal search for the defect's structures."]}}